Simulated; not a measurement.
{"formula": "LaRu2", "space_group": "Fd-3m", "property": "orbital make-up of the electronic states", "method": {"name": "r²SCAN, with Löwdin's projections of the states", "program": "our DFT code", "known_error": "In our tests on 61 crystals, our DFT code and VASP agreed within 0.05 eV on a centre and 1 point on a share nine times in ten, but another choice of orbitals often changes a share by 10 to 60% of itself, and typically moves a centre by 0.1 eV, or by 0.3 for an early metal's d and 0.7 for a metal's p."}, "notes": ["Our DFT code projects the states on free atoms' orbitals, made orthogonal by Löwdin's method, and our own script averages over energy, so counts and shares are approximate.", "A shell's centre is the mean energy of the middle 80% of its filled states, over all its element's atoms, and its marks are the means around their 10% and 90% points. Its count includes its share of the bonds, so a formally empty shell has one too.", "Energies are from the Fermi level, and states are counted down to −12 eV, or −17 for La 5d. A shell may have gaps between its marks, so its centre is a mean and needn't be a level. Weight in a distant band can pull a mark far out, and the centre too.", "Densities of states are of both spins, and are converged to about 5%, except beside narrow peaks and in dips. Those at the Fermi level are averaged over about 0.1 eV, so beside a steep edge they take in its tail.", "The rest of the states lies in shells that aren't named, such as most elements' outer s, or in no orbital, as between the atoms. Most metals' empty p shells aren't projected on, so their neighbours' counts and shares take in part of that weight.", "The d shell of La is wide enough to take in part of the neighbours' states, so its weight in the filled states and at the Fermi level can be too high.", "The f shell of La is empty in the free atom, so its count is mixed in from other states, and its weight in the filled states and at the Fermi level depends much on the projection.", "The remaining notes are on the crystal's structure and ground state.", "A real form can lie above another if it is made at high pressure or temperature. DFT can also misrank two forms, as r²SCAN puts rutile above anatase, and hcp Co above bcc."], "caution": "The crystal's structure or ground state is in some doubt; see the notes after the results.", "values": {"filled_shells": {"La 5d": {"electrons_per_atom": 2.3, "centre_eV": -2.29, "lower_mark_eV": -4.9, "upper_mark_eV": -0.6}, "La 4f": {"electrons_per_atom": 0.2, "centre_eV": -1.42, "lower_mark_eV": -3.3, "upper_mark_eV": -0.2}, "Ru 4d": {"electrons_per_atom": 7.2, "centre_eV": -2.09, "lower_mark_eV": -3.9, "upper_mark_eV": -0.4}}, "states_at_the_fermi_level_per_eV_per_atom": 1.08, "mean_states_per_eV_per_atom_in_ranges_from_the_fermi_level": {"−1.5 to 0 eV": 1.41, "−0.3 to 0 eV": 1.52, "0 to 0.3 eV": 0.94, "0 to 1.5 eV": 0.81}, "shares_at_the_fermi_level_percent": {"Ru 4d": 82, "La 5d": 9, "La 4f": 3, "the rest": 6}, "states_at_the_fermi_level_per_eV_per_atom_of_its_element": {"La 5d": 0.3, "La 4f": 0.084, "Ru 4d": 1.33}}, "structure": {"origin_choice": 2, "cell": {"a": 7.69}, "sites": [["La", "8a", 0.125, 0.125, 0.125], ["Ru", "16d", 0.5, 0.5, 0.5]], "relaxed_in": "r²SCAN", "starting_structure": "a measured one from the Crystallography Open Database"}, "ground_state": {"method": "r²SCAN", "program": "our DFT code", "energy_above_hull_meV_per_atom": 62, "magnetic_order": "antiferromagnetic", "kind_of_order_is_decided_in_this_method": false}, "notes_on_the_results": {"notes": ["Within 1.5 eV of the Fermi level the density of states, per eV and atom and averaged over about 0.1 eV, is highest (2.01) at −0.30 eV. Within 1.5 eV of the Fermi level it is lowest (0.60) at +1.00 eV.", "The remaining notes are on the crystal's structure and ground state.", "Another structure of this formula, one built by analogy with a form of LaOs₂, in space group P6_3/mmc, lies 25 meV per atom below the crystal.", "The magnetic order is undecided, since the lowest states are too close to rank with confidence. DFT often gives a metal weak moments that the real one lacks, so this one's may not be real.", "In its magnetic order, a distortion strains the crystal by up to 2.2%, which is averaged out in the structure that is given.", "The ground state leaves out spin–orbit coupling, which is strong on Ru, and can change or remove the moments, and with them the order and any gap."]}, "run_times": {"this_property": ["Our DFT code, r²SCAN single point with density of states (12 atoms, 8×8×8 k-mesh, 14×14×14 k-mesh for the density of states, spin-polarised): 44 s on 16 vCPUs (AMD EPYC)."]}}